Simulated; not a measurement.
{"formula": "ZnIn2SnAs4", "space_group": "I-42m", "property": "surface energy and band edges", "of": {"face": "(1 1 0)", "terminations": ["ZnSnAs2, with As at 2.01 Å beneath it as cut", "As, with 2 In at 0.09 Å beneath it as cut"]}, "method": {"name": "r²SCAN+rVV10 on a slab, with HSE06 for the band edges that are marked so", "program": "dft", "known_error": "In our tests on ten faces, ionisation energies were on average 0.4 eV off in HSE06 and 0.8 in r²SCAN, and up to 1.1 and 1.7 too low (MgO), and seven faces' affinities 0.3 and 0.4 eV off on average, and up to 0.9 and 1.2; the surface energy is untested."}, "notes": ["The cut breaks 4.0 In–As (2.62 Å), 2.0 Sn–As (2.62 Å) and 2.0 Zn–As (2.47 Å) bonds per nm², for the two new faces together.", "The slab's two sides differ, so its energy and stress are their means, and any pair of numbers is in the order of the terminations.", "The slab is bare and stoichiometric. A learned potential (PET-OMat) chose its cut and starting positions, from which r²SCAN+rVV10 relaxed it, with its middle held. A reconstruction may have been missed.", "The remaining notes are on the crystal's structure and ground state.", "The ground state's two gaps alone don't show whether spin–orbit coupling has inverted the bands.", "With spin–orbit coupling a gap in r²SCAN+rVV10 is usually too narrow, unless the bands are inverted, so it needn't be nearer the real one than the gap without."], "caution": "Some of these results are doubtful; see the notes after them.", "values": {"mean_surface_energy_J_per_m2": 0.74, "ionisation_energy_eV": [5.13, 4.99], "electron_affinity_eV": [4.92, 4.78], "ionisation_energy_hse06_eV": [5.26, 5.14], "electron_affinity_hse06_eV": [4.7, 4.58], "mean_tensile_surface_stress_averaged_over_directions_N_per_m": 0.6, "outer_atoms_move_out_from_slab_middle_A": [{"Zn": -0.48, "Sn": -0.46, "As": 0.28}, {"As": 0.09}]}, "structure": {"cell": {"a": 5.955, "c": 11.964}, "sites": [["Zn", "2a", 0, 0, 0], ["In", "4d", 0, 0.5, 0.25], ["Sn", "2b", 0, 0, 0.5], ["As", "8i", 0.2389, 0.2389, 0.1193]], "relaxed_in": "r²SCAN+rVV10", "starting_structure": "a calculated one from the Materials Project", "slab": {"atoms": 40, "thickness_A": 21.1, "surface_cell": {"a": 7.32, "b": 7.32, "gamma": 109.7}}}, "ground_state": {"method": "r²SCAN+rVV10", "program": "dft", "energy_above_hull_meV_per_atom": 6, "magnetic_order": "none"}, "notes_on_the_results": {"notes": ["The values leave out spin–orbit coupling, which takes the crystal's gap from 0.21 to 0.11 eV, and can move both band edges. If it inverts the bands, the real face may have states that cross the gap.", "The remaining notes are on the crystal's structure and ground state.", "In r²SCAN+rVV10, a gap as narrow as this crystal's is often half the real one, or less."]}, "run_times": {"this_property": ["The learned potential PET-OMat, first guess at the structure, which DFT may not use (8 atoms): 11 s on 4 vCPUs (Intel Xeon).", "The learned potential PET-OMat, screening and relaxations of candidate slabs, 3 runs (at most 128 atoms): from 54 s (1 face) to 3.4 min (13 faces) on 16 vCPUs (Intel Xeon), summing to 5.2 min.", "r²SCAN+rVV10 single point, 24 runs: from 15 s (16 atoms, 96 k-points) to 4.8 min (64 atoms, 40 k-points, cell with vacuum) on 16 vCPUs (AMD EPYC), summing to 28 min.", "r²SCAN+rVV10 single point, 6 runs: from 13 s (8 atoms, 128 k-points) to 50 s (16 atoms, 105 k-points) on 4 vCPUs (AMD EPYC), summing to 2.8 min.", "r²SCAN+rVV10 relaxation in a fixed cell, 8 runs (cell with vacuum): from 21 s (24 atoms, 16 k-points, 4 steps) to 2.8 min (64 atoms, 8 k-points, 7 steps) on 16 vCPUs (AMD EPYC), summing to 10 min.", "r²SCAN+rVV10 single point with band energies, 4 runs (cell with vacuum): from 45 s (32 atoms, 25 k-points, bands at 28 k-points) to 3.6 min (64 atoms, 15 k-points, bands at 18 k-points) on 16 vCPUs (AMD EPYC), summing to 8.8 min.", "r²SCAN+rVV10 single point with band energies, 2 runs (8 atoms, bands at 1 k-point): 8 s (75 k-points) and 10 s (5×5×5 k-mesh) on 4 vCPUs (AMD EPYC).", "HSE06 single point (8 atoms, 75 k-points): 17 s on 16 vCPUs (AMD EPYC).", "HSE06 single point with band energies (8 atoms, 75 k-points, bands at 3 k-points): 46 s on 16 vCPUs (AMD EPYC).", "HSE06 single point, 2 runs (24 atoms, 9 k-points, cell with vacuum): 5.0 to 12 min each on 16 vCPUs (AMD EPYC).", "HSE06 single point, 2 runs (48 atoms, 6 k-points, cell with vacuum): 31 to 45 min each on 32 vCPUs (AMD EPYC).", "Together these used 59 vCPU-hours.", "These runs were for 6 cuts of its faces together."]}}